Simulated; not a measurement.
{"material": "P2₁/c Pd₇Se₂(100) on R-3m PtCoO₂(0001)", "family": "joints between two conductors", "design": {"substrate": "PtCoO2", "film": "Pd7Se2", "fit": 1}, "method": "One abrupt interface between two stoichiometric slabs in vacuum, at 0 K, with the film strained to the substrate. Indices are on the axes of each space group's standard setting. Each crystal was relaxed beforehand in r²SCAN+rVV10 in VASP. The learned potential PET-MAD ranked its faces and endings, and with D3 chose the arrangement, and but for magnetic metals and some other magnets set the film's thinning and inner displacements and each slab's far face, which DFT holds as they are. r²SCAN+rVV10 in our DFT code (PAW, 480 eV, dipole correction) relaxed up to 6 Å on each side of the interface, and the same atoms of each slab alone, for up to three pairs of endings. The values are those of the pair with the highest work of separation less the cost of its two cuts, which is the potential's less what the bare slabs gain in DFT.", "check_against_measurements": {"summary": "The works were compared with published values for 30 pairs. The 6 pairs of solid elements, whose values rest on estimated surface energies, were 0.27 J/m² off (root mean square), but the 24 of a metal on a carbide, nitride or boride, mostly measured as liquid drops and then raised by 28% (the median by which the solid metals' calculated surface energies exceed their liquids' measured surface tensions), were 1.3 J/m² too high on average, and their differences hardly beat predicting none (1.15 against 1.26 J/m²). The work functions of 41 faces, nearly all of elements, were 0.31 eV off, and 0.11 eV too low on average. Works between other compounds, and the distance, are unchecked. About a fifth of the library was added after this comparison: most of its magnets, ordered alloys and semimetals, every crystal of over 24 atoms, and those with Pr, Nd or a noble gas.", "properties": {"work of separation": {"bar": "missed, with an error in a change of 1.18 J/m², against a bar of 0.45 and 1.44 for predicting no change", "least_change_taken_as_resolved": "1.45 J/m²"}, "contact potential": {"bar": "missed, with an error in a change of 0.41 eV, against a bar of 0.30 and 0.82 for predicting no change", "least_change_taken_as_resolved": "0.45 eV"}}}, "warnings": ["Nothing tests how far the two crystals would react in time, or whether this interface could be grown. Other faces, endings or oxygen contents can give very different values."], "caution": "Some of these results are doubtful; see the notes after them.", "substrate": {"formula": "PtCoO2", "space_group": "R-3m", "lattice_lengths_A": [2.815, 2.815, 17.819], "face": "(0001)", "cells_in_the_ending": 1, "outer_planes_before_relaxing": "Pt, O at 2.0 Å, Co at 3.0 Å", "on_the_relaxed_bare_face": "each element's outermost atom lies at a depth of 0.0 Å for Pt, 2.0 Å for O and 3.0 Å for Co", "bare_work_function_eV": 5.26}, "film": {"formula": "Pd7Se2", "space_group": "P2_1/c", "lattice_lengths_A": [5.568, 5.364, 9.458], "face": "(100)", "cells_in_the_ending": 1, "outer_planes_before_relaxing": "Pd₂, Pd₂ at 0.3 Å, Pd₂Se₂ at 1.4 Å, Pd₂ at 2.5 Å", "on_the_relaxed_bare_face": "each element's outermost atom lies at a depth of 0.0 Å for Se and 0.5 Å for Pd", "note": "The lattice lengths are the unstrained crystal's, and the bare levels the strained film's.", "bare_work_function_eV": 5.15}, "fit": "1 cell of Pd₇Se₂(100) on 8 of PtCoO₂(0001), with [010] along [1-210], in 54.9 Å² and 118 atoms; the film is strained by +5.0% and +3.1% in the plane and −5.9% along its normal", "values": {"work_of_separation_J_per_m2": 3.89, "shortest_distance_across_A": 2.36, "contact_potential_eV": -0.1}, "standard_errors": {}, "definitions": {"work_of_separation_J_per_m2": "The energy to part the interface into two relaxed slabs, with the film still strained.", "shortest_distance_across_A": "The shortest distance between an atom of the substrate and one of the film.", "contact_potential_eV": "The film's work function less the substrate's, on the bare faces that join."}, "search": ["the learned potential PET-MAD, with D3's dispersion, relaxed 96 placings of 6 pairs of endings, and has a work of separation of 3.98 J/m² for this one", "PtCoO₂ ends, before relaxing and in one cell of its face, in Pt, O at 2.0 Å, Co at 3.0 Å", "Pd₇Se₂ ends, before relaxing and in one cell of its face, in Pd₂, Pd₂ at 0.3 Å, Pd₂Se₂ at 1.4 Å, Pd₂ at 2.5 Å"], "other_endings": ["in the same DFT with Pd₇Se₂ ending in Pd₂, Pd₂Se₂ at 1.0 Å, Pd₂ at 2.2 Å, Pd₂ at 2.6 Å, which ranks 0.22 J/m² behind: contact potential −0.48 eV and work of separation 3.82 J/m², with a bare work function of 4.78 eV for Pd₇Se₂ and Se–Pt nearest across (its joined cell's furthest atom, of Pd, moved 1.02 Å)", "in the same DFT with Pd₇Se₂ ending in Pd₂Se₂, Pd₂ at 1.2 Å, Pd₂ at 1.6 Å, Pd₂ at 2.0 Å, which ranks 0.31 J/m² behind: contact potential −0.27 eV and work of separation 3.57 J/m², with a bare work function of 4.99 eV for Pd₇Se₂ and Se–Pt nearest across (its joined cell's furthest atom, of Pd, moved 0.84 Å)"], "bonding": "shortest distance across 2.36 Å (Se–Pt, the film's atom first); contacts within 1.17 times their covalent radii and 0.7 Å of both atoms' shortest: Se–Pt 1.8 per nm² at 2.36 Å, Pd–Pt 25.5 per nm² at 2.57–3.06 Å", "structure": {"cell_A": [[5.631, 0.0, 0.0], [0.0, 9.753, 0.0], [0.0, 0.0, 40.32]], "symbols": "O Co O Pt O Co O Pt O Co O Pt O Co O Pt O Co O Pt O Co O Pt O Co O Pt O Co O Pt O Co O Pt O Co O Pt O Co O Pt O Co O Pt O Co O Pt O Co O Pt O Co O Pt O Co O Pt Pd Pd Se Se Pd Pd Pd Pd Pd Pd Se Se Pd Pd Pd Pd Pd Pd Pd Pd Se Se Pd Pd Pd Pd Pd Pd Se Se Pd Pd Pd Pd Pd Pd Pd Pd Se Se Pd Pd Pd Pd Pd Pd Se Se Pd Pd Pd Pd Pd Pd", "substrate_atoms": 64, "positions_from_the_learned_potential_A": [[1.41, 0.81, 7.06], [0.0, 1.62, 7.93], [4.22, 2.44, 8.93], [4.22, 2.44, 10.9], [4.22, 2.44, 12.9], [1.41, 0.82, 13.86], [5.63, 1.63, 14.8], [0.06, 1.62, 16.87], [4.23, 0.81, 7.06], [2.82, 1.62, 7.93], [1.41, 2.44, 8.93], [1.41, 2.44, 10.9], [1.41, 2.44, 12.9], [4.22, 0.82, 13.86], [2.81, 1.62, 14.8], [2.87, 1.63, 16.89], [2.82, 3.25, 7.06], [1.41, 4.06, 7.93], [0.0, 4.87, 8.93], [5.63, 4.88, 10.9], [5.63, 4.88, 12.9], [2.82, 3.25, 13.86], [1.41, 4.06, 14.81], [1.45, 4.02, 16.89], [1.41, 5.69, 7.06], [0.0, 6.5, 7.93], [4.22, 7.31, 8.93], [4.22, 7.31, 10.9], [4.23, 7.32, 12.91], [1.41, 5.69, 13.87], [0.01, 6.49, 14.83], [0.04, 6.56, 16.96], [0.0, 3.25, 7.06], [4.22, 4.06, 7.93], [2.82, 4.87, 8.93], [2.82, 4.88, 10.9], [2.82, 4.88, 12.9], [5.63, 3.25, 13.86], [4.23, 4.07, 14.82], [4.29, 4.12, 16.88], [4.23, 5.69, 7.06], [2.82, 6.5, 7.93], [1.41, 7.31, 8.93], [1.41, 7.31, 10.9], [1.4, 7.32, 12.91], [4.23, 5.69, 13.87], [2.81, 6.51, 14.81], [2.82, 6.5, 16.89], [2.82, 8.13, 7.06], [1.41, 8.94, 7.93], [0.0, 9.75, 8.93], [5.63, 9.75, 10.9], [5.63, 9.75, 12.9], [2.81, 8.13, 13.86], [1.42, 8.96, 14.82], [1.43, 8.9, 16.91], [0.0, 8.13, 7.06], [4.22, 8.94, 7.93], [2.82, 9.75, 8.93], [2.82, 9.75, 10.9], [2.81, 0.0, 12.9], [5.63, 8.13, 13.87], [4.2, 8.94, 14.8], [4.26, 8.97, 16.85], [4.57, 3.36, 32.86], [2.53, 8.24, 32.87], [0.92, 6.52, 33.26], [0.55, 1.63, 33.26], [4.05, 0.79, 32.13], [3.05, 5.67, 32.13], [5.03, 7.87, 31.81], [2.06, 2.99, 31.82], [0.22, 5.17, 31.38], [1.25, 0.29, 31.37], [3.42, 9.08, 30.33], [3.68, 4.2, 30.33], [5.41, 2.4, 30.3], [1.69, 7.27, 30.3], [2.74, 1.66, 29.3], [4.37, 6.53, 29.3], [1.57, 4.47, 29.02], [5.53, 9.34, 29.02], [4.56, 3.72, 28.0], [2.54, 8.6, 28.0], [0.87, 6.74, 28.02], [0.59, 1.86, 28.03], [4.07, 1.05, 26.97], [3.03, 5.93, 26.97], [4.96, 8.06, 26.56], [2.14, 3.18, 26.57], [0.22, 5.32, 26.15], [1.25, 0.45, 26.15], [3.41, 9.39, 25.09], [3.69, 4.51, 25.1], [5.36, 2.65, 25.12], [1.75, 7.52, 25.11], [2.7, 1.95, 24.09], [4.4, 6.82, 24.09], [1.59, 4.79, 23.8], [5.51, 9.66, 23.8], [4.52, 4.14, 22.8], [2.6, 8.84, 22.8], [0.93, 6.89, 22.69], [0.57, 2.31, 22.84], [4.15, 1.36, 21.84], [3.04, 6.2, 21.59], [5.06, 8.3, 21.44], [2.15, 3.51, 21.42], [0.01, 5.53, 20.76], [1.23, 0.76, 21.13], [3.1, 9.22, 20.17], [4.34, 4.08, 19.23], [0.72, 2.71, 19.17], [1.31, 7.73, 19.25], [3.24, 1.92, 19.4], [4.15, 7.22, 19.07], [2.18, 5.14, 19.17], [5.27, 0.12, 19.06]], "relaxed_positions_A": [[1.41, 0.81, 7.06], [0.0, 1.62, 7.93], [4.22, 2.44, 8.93], [4.22, 2.44, 10.9], [4.23, 2.44, 12.9], [1.41, 0.81, 13.87], [5.64, 1.62, 14.82], [0.05, 1.61, 16.88], [4.23, 0.81, 7.06], [2.82, 1.62, 7.93], [1.41, 2.44, 8.93], [1.41, 2.44, 10.9], [1.41, 2.44, 12.9], [4.22, 0.81, 13.87], [2.82, 1.62, 14.82], [2.87, 1.63, 16.9], [2.82, 3.25, 7.06], [1.41, 4.06, 7.93], [0.0, 4.87, 8.93], [5.63, 4.88, 10.9], [5.63, 4.88, 12.9], [2.82, 3.25, 13.87], [1.42, 4.06, 14.83], [1.43, 4.01, 16.9], [1.41, 5.69, 7.06], [0.0, 6.5, 7.93], [4.22, 7.31, 8.93], [4.22, 7.31, 10.9], [4.23, 7.31, 12.91], [1.41, 5.68, 13.87], [0.01, 6.49, 14.84], [0.06, 6.53, 16.96], [0.0, 3.25, 7.06], [4.22, 4.06, 7.93], [2.82, 4.87, 8.93], [2.82, 4.88, 10.9], [2.82, 4.87, 12.9], [5.63, 3.25, 13.87], [4.23, 4.07, 14.83], [4.27, 4.11, 16.9], [4.23, 5.69, 7.06], [2.82, 6.5, 7.93], [1.41, 7.31, 8.93], [1.41, 7.31, 10.9], [1.41, 7.31, 12.91], [4.23, 5.69, 13.87], [2.82, 6.5, 14.83], [2.83, 6.5, 16.88], [2.82, 8.13, 7.06], [1.41, 8.94, 7.93], [0.0, 9.75, 8.93], [5.63, 9.75, 10.9], [5.63, 9.74, 12.9], [2.82, 8.13, 13.87], [1.42, 8.95, 14.84], [1.43, 8.9, 16.9], [0.0, 8.13, 7.06], [4.22, 8.94, 7.93], [2.82, 9.75, 8.93], [2.82, 9.75, 10.9], [2.82, -0.0, 12.9], [5.64, 8.12, 13.88], [4.22, 8.94, 14.82], [4.28, 8.95, 16.86], [4.52, 3.39, 32.87], [2.47, 8.27, 32.87], [0.86, 6.55, 33.27], [0.5, 1.66, 33.27], [4.0, 0.82, 32.14], [2.99, 5.7, 32.14], [4.98, 7.9, 31.82], [2.01, 3.02, 31.83], [0.17, 5.2, 31.38], [1.2, 0.33, 31.38], [3.36, 9.11, 30.34], [3.62, 4.23, 30.34], [5.36, 2.43, 30.31], [1.64, 7.31, 30.31], [2.68, 1.7, 29.31], [4.31, 6.56, 29.31], [1.52, 4.51, 29.03], [5.48, 9.38, 29.03], [4.51, 3.76, 28.01], [2.49, 8.63, 28.01], [0.82, 6.77, 28.03], [0.54, 1.89, 28.03], [4.02, 1.08, 26.98], [2.98, 5.96, 26.98], [4.9, 8.1, 26.56], [2.09, 3.22, 26.57], [0.17, 5.35, 26.16], [1.2, 0.48, 26.15], [3.36, 9.42, 25.1], [3.64, 4.54, 25.1], [5.3, 2.68, 25.12], [1.7, 7.56, 25.12], [2.65, 1.99, 24.1], [4.35, 6.85, 24.1], [1.53, 4.82, 23.81], [5.46, 9.69, 23.81], [4.5, 4.25, 22.82], [2.56, 8.88, 22.8], [0.9, 6.91, 22.71], [0.51, 2.41, 22.84], [4.1, 1.38, 21.9], [3.0, 6.26, 21.57], [5.06, 8.33, 21.44], [2.16, 3.54, 21.41], [-0.01, 5.54, 20.76], [1.18, 0.82, 21.18], [2.98, 9.16, 20.23], [4.32, 4.02, 19.25], [0.74, 2.71, 19.19], [1.26, 7.71, 19.22], [3.22, 1.83, 19.44], [4.13, 7.25, 19.08], [2.19, 5.16, 19.17], [5.25, 0.14, 19.08]], "largest_force_eV_per_A": 0.029}, "notes_on_the_results": {"warnings": ["The joined cell has rearranged, moving an atom of Pd in Pd₇Se₂ by 1.3 Å, and another search could end elsewhere.", "Alone, the slab of Pd₇Se₂ has rearranged, moving an atom of Se by 1.3 Å. Its bare levels are that slab's, and the work is measured against it."]}, "run_times": ["structure search with the learned potential PET-MAD and D3 (118 atoms): 317 s on 16 vCPUs (AMD EPYC).", "r²SCAN+rVV10 relaxation of a slab in our DFT code, 7 runs (54 to 118 atoms): 41 to 514 s each on 16 vCPUs (AMD EPYC, Intel Xeon).", "r²SCAN+rVV10 single point of a slab in our DFT code, 7 runs (54 to 118 atoms): 69 to 420 s each on 16 vCPUs (AMD EPYC)."]}